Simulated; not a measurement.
{"formula": "RbTl2PaF8", "space_group": "I-4m2", "property": "band gap", "method": {"name": "HSE06, without phonons or spin–orbit coupling, but for the values that name the coupling", "program": "dft", "known_error": "In our three tests on gaps that end in an empty f level, HSE06 without spin–orbit coupling lay 0 to 1.1 eV above the measured optical gap."}, "notes": ["HSE06's band edges were sought on its k-mesh, at points where the ground state's bands lie at or near their edges, and where its own levels pointed to a narrower gap. So a place that symmetry doesn't fix is usually taken from those bands, and is only rough.", "The change that spin–orbit coupling makes to the gap is from HSE06 made self-consistent with it.", "In our tests on five halides of Tl or Pb, HSE06's gap with the coupling was 0.4 to 1.0 eV narrower than the measured one.", "Coordinates of k are in the reciprocal axes of the conventional cell.", "The remaining notes are on the crystal's structure and ground state.", "Few compounds of Pa have been made, so a missing competing phase is likelier than usual."], "structure": {"cell": {"a": 6.168, "c": 12.21}, "sites": [["Rb", "2a", 0, 0, 0], ["Tl", "2b", 0, 0, 0.5], ["Tl", "2c", 0, 0.5, 0.25], ["Pa", "2d", 0, 0.5, 0.75], ["F", "16j", 0.2075, 0.2925, 0.855]], "relaxed_in": "r²SCAN", "starting_structure": "a calculated one from the Alexandria database"}, "values": {"band_gap_eV": 4.86, "gap_type": "indirect", "valence_top_at": "near k = (0.49, 0.49, 0)", "conduction_bottom_at": "Γ", "least_direct_gap_eV": 4.9, "least_direct_gap_at": "zone-boundary point k = (0.5, 0.5, 0.5)", "band_gap_with_spin_orbit_eV": 4.63, "least_direct_gap_with_spin_orbit_eV": 4.7}, "ground_state": {"method": "r²SCAN", "program": "dft", "energy_above_hull_meV_per_atom": 5, "band_gap_eV": 3.79, "band_gap_with_spin_orbit_eV": 3.52, "magnetic_order": "none"}, "run_times": {"this_property": ["HSE06 single point with band energies, 2 runs (12 atoms): 24 s (16 k-points, bands at 3 k-points) and 27 s (3×3×3 k-mesh, bands at 5 k-points) on 16 vCPUs (AMD EPYC).", "HSE06+SOC single point with band energies (12 atoms, 16 k-points, bands at 3 k-points): 2.8 min on 16 vCPUs (Intel Xeon).", "Together these used 59 vCPU-minutes."]}}